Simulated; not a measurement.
{"film": "fluorosilicate glass (SiOF) with 7% F", "guest": "Sn", "charge": "+1", "method": "Plane-wave PAW DFT in our DFT code, at Γ, in fixed periodic cells with one added atom of the guest. Many starts were proposed by a learned potential, and r²SCAN found every structure here, with a cutoff of 330 eV, coarse grids and a held total spin. Energies are single points at those structures, with a free spin and the program's search for lower electronic states, in r²SCAN, r²SCAN+rVV10 and PBEsol at 570 eV, and in HSE06 and DD-PBE0 at 510 eV. (The cutoffs are smooth, and the program's warnings quote their upper ends, 10% higher.) Another method may prefer another site, spin or path than r²SCAN's. DD-PBE0 is PBE0 with 1/ε∞ of exact exchange, here 0.48. A full shell with a wide gap was tested for a magnetic state only in r²SCAN. There is no spin–orbit coupling, and no thermal or zero-point term. A cell's highest filled and lowest empty Kohn–Sham levels are given where they lie at the guest, shifted for its images, which can put them outside the gap.", "cells": "The film is modelled by 5 periodic cells, with no surface, which were chosen from 12 for a low energy and a wide gap. Each was built from chosen groups, with no dangling bond, by Wooten, Winer and Weaire's bond switching on our own rough springs, at a chosen 2.1 g/cm³, so its chemistry is assumed, and a deposited film has more defects. The learned potential PET-MAD-S 1.6 then relaxed each, with or without a brief anneal, and kept whichever of 50 or more local disturbances lowered it, and r²SCAN+rVV10 relaxed it to zero stress. This record uses 3 of them.", "check_against_measurements": "This film and charge haven't been checked. In the method's main check, which it missed, singly charged ions' barriers in SiO₂ and As₂Se₃ were about a quarter too low. Six looser comparisons were from 56% too low to 31% too high, and four disputed or doubtful measurements were missed by factors of 2 to 9.", "known_errors": "Cells' barriers scatter by a median 21% of their mean. A missed chain leaves a barrier too high, and a missed site too low. Searched twice as hard from another seed, 11 barriers under 2.8 eV moved by a mean of 7% (37% at worst). Higher ones are usually too high: 11 moved by a mean of 12% (39% at worst), mostly downwards. The RPA, at r²SCAN's structures, differed from 113 full shells' barriers by a mean of 4%, and VASP's r²SCAN from 14 barriers by 1%. In cells four times as large, 9 barriers at charge +1 moved by a mean of 1.4%, and 3 other saddles weren't found again. Real films have rarer and deeper traps, and other defects, than a few small cells do.", "film_alone": {"atoms_in_a_cell": {"Si": 36, "F": 8, "O": 68}, "density_g_per_cm3": 2.2, "r²SCAN_permittivity_at_Γ_as_a_median_of_three_cells": {"static": 3.58, "optical": 2.07}, "gap_at_Γ_eV": {"r²SCAN": 6.57, "r²SCAN+rVV10": 6.45, "PBEsol": 5.86, "HSE06": 7.68, "DD-PBE0": 10.86}}, "definitions": "A cell's barrier is the highest top on the lowest chain of hops found that takes the guest from its lowest site to a site at least 10 Å away, and counts from the lowest site. The search, in r²SCAN, pulled the guest from the low sites in many directions, ran elastic bands between some of them, converged the saddles that mattered, and relaxed to both sides of each. The other methods were run only at the first site and r²SCAN's one or two highest tops, so they can miss their own highest. It's that atom's own barrier, with no field and no other defect. The charge is the whole cell's, and the barrier has no correction for its images. The film's strain energy is that of its atoms as they stand, with the guest taken away, over the untouched film. Its lasting change compares the last site with the first, each emptied and relaxed. Two of the film's atoms count as bonded up to 0.33 Å over their covalent radii's sum, unless both are Si, Ge, B or P and they share two or more N, O or C neighbours. A bond is listed as broken or made only if their distance also changes by over 0.5 Å, and a metal's contacts with metals, Si or Ge aren't listed.", "this_charge's_mean_energy_over_the_stablest_at_mid-gap_eV": {"r²SCAN": 0.0, "HSE06": 0.0}, "mean_barrier_eV": {"r²SCAN": 1.04, "r²SCAN+rVV10": 1.02, "PBEsol": 0.92, "HSE06": 1.11, "DD-PBE0": 1.12}, "methods_spread_percent_of_r²SCAN's": 19, "methods_agree_on_the_cells'_order": true, "rates": {"about": "log₁₀ of the rate a second of such a move, from each method's mean barrier, with an assumed prefactor of 10¹³ a second, no field, and the film and the charge unchanged. An error of 0.2 eV is 1.5 powers of ten at 400 °C.", "100 °C": {"r²SCAN": -1.0, "r²SCAN+rVV10": -0.8, "PBEsol": 0.6, "HSE06": -2.0, "DD-PBE0": -2.1, "r²SCAN's_slowest_and_fastest_cells": [-4.0, 0.9]}, "400 °C": {"r²SCAN": 5.2, "r²SCAN+rVV10": 5.4, "PBEsol": 6.1, "HSE06": 4.7, "DD-PBE0": 4.6, "r²SCAN's_slowest_and_fastest_cells": [3.6, 6.3]}}, "by_cell": {"cell 1": {"search": "242 pulls and 8 bands met 29 sites and 7 converged saddles, in 5,742 force calls, of which the last 3,699 gained little or nothing.", "barrier_eV": {"r²SCAN": 0.97, "r²SCAN+rVV10": 0.94, "PBEsol": 0.82, "HSE06": 1.06, "DD-PBE0": 1.06}, "r²SCAN": {"lowest_site": {"film's_bonds_changed": "none", "neighbours_Å": "O 2.42", "guest's_Bader_charge_e": 0.91, "cell's_moment_μB": 1.0, "guest's_Hirshfeld_moment_μB": 0.77, "highest_filled_level": {"over_the_film's_valence_edge_eV": 2.64, "share_on_the_guest": 0.72}, "lowest_empty_level": {"over_the_film's_valence_edge_eV": 4.19, "share_on_the_guest": 0.63}, "film's_strain_energy_eV": 0.44, "atoms_within_3.6_Å_of_the_guest_xyz": "O -0.35 -2.29 -0.71; O -0.76 -1.45 2.22; O -2.08 0.71 1.93; F 0.73 0.63 -2.84; O -1.82 -0.96 -2.45; F 0.21 3.14 -0.90; Si -1.51 -2.44 -1.91; Si -1.98 -0.58 2.91"}, "highest_top": {"distance_from_the_lowest_site_Å": 8.9, "film's_bonds_changed_since_then": "none", "neighbours_Å": "O 2.42, F 2.50, O 2.52", "guest's_Bader_charge_e": 0.88, "cell's_moment_μB": 1.0, "guest's_Hirshfeld_moment_μB": 0.77, "highest_filled_level": {"over_the_film's_valence_edge_eV": 2.89, "share_on_the_guest": 0.71}, "lowest_empty_level": {"over_the_film's_valence_edge_eV": 4.66, "share_on_the_guest": 0.66}, "film's_strain_energy_eV": 0.94, "atoms_within_3.6_Å_of_the_guest_xyz": "O -1.98 0.18 -1.37; F 0.74 2.36 -0.40; O -1.68 -1.88 0.04; O 1.28 -0.16 2.61; O -0.95 -1.43 2.48; Si -2.40 -1.43 -1.35; O 3.09 -0.62 0.83; Si 2.69 0.38 2.05; O 2.44 1.89 1.48; Si -1.89 -2.39 1.59; Si 1.50 3.03 0.86; Si -2.20 1.36 -2.50"}, "hops": [{"top_eV": 0.4, "neighbours_at_the_top_Å": "O 2.45", "next_site_eV": 0.26, "neighbours_there_Å": "O 2.53, O 2.58", "guest_moves_Å": 5.4, "film's_largest_move_Å": 0.4, "lesser_sites_passed": 2}, {"top_eV": 0.97, "neighbours_at_the_top_Å": "O 2.42, F 2.50, O 2.52", "next_site_eV": 0.08, "neighbours_there_Å": "O 2.63, O 2.64", "guest_moves_Å": 5.7, "film's_largest_move_Å": 0.2}], "film's_bonds_changed_at_the_end": "none", "lasting_change_in_the_film_eV": 0.0}}, "cell 2": {"search": "228 pulls and 5 bands met 42 sites and 5 converged saddles, in 4,936 force calls, of which the last 3,655 gained little or nothing.", "barrier_eV": {"r²SCAN": 0.9, "r²SCAN+rVV10": 0.88, "PBEsol": 0.81, "HSE06": 0.93, "DD-PBE0": 0.97}, "r²SCAN": {"lowest_site": {"film's_bonds_changed": "none", "neighbours_Å": "O 2.52, O 2.61", "guest's_Bader_charge_e": 0.89, "cell's_moment_μB": 1.0, "guest's_Hirshfeld_moment_μB": 0.78, "highest_filled_level": {"over_the_film's_valence_edge_eV": 2.83, "share_on_the_guest": 0.72}, "lowest_empty_level": {"over_the_film's_valence_edge_eV": 4.31, "share_on_the_guest": 0.62}, "film's_strain_energy_eV": 0.42, "atoms_within_3.6_Å_of_the_guest_xyz": "O -2.34 -0.93 0.03; O 1.96 -0.60 1.61; O -1.72 0.36 -2.03; O 2.94 0.22 -0.68; O -1.04 -2.63 1.41; O 0.22 1.88 -2.57; Si -3.04 -0.12 -1.20; F 0.10 -0.77 3.31; Si 3.35 -0.38 0.77; F 1.83 -2.83 -0.77; Si -2.55 -2.21 1.02"}, "highest_top": {"distance_from_the_lowest_site_Å": 9.1, "film's_bonds_changed_since_then": "none", "neighbours_Å": "O 2.48, O 2.54", "guest's_Bader_charge_e": 0.89, "cell's_moment_μB": 1.0, "guest's_Hirshfeld_moment_μB": 0.77, "highest_filled_level": {"over_the_film's_valence_edge_eV": 2.94, "share_on_the_guest": 0.7}, "lowest_empty_level": {"over_the_film's_valence_edge_eV": 3.85, "share_on_the_guest": 0.62}, "film's_strain_energy_eV": 0.69, "atoms_within_3.6_Å_of_the_guest_xyz": "O 1.21 -0.27 -2.15; O -0.53 0.17 2.47; F 2.63 -0.14 -0.11; O -1.82 1.86 1.10; Si -2.06 0.70 2.19; Si 2.69 0.19 -1.68; O -2.85 -0.53 1.50; O 0.08 -2.31 2.32; O -1.00 -1.38 -2.95; O -1.09 3.15 -1.04; Si -0.02 -1.11 3.38; Si 0.36 -0.72 -3.49"}, "hops": [{"top_eV": 0.56, "neighbours_at_the_top_Å": "O 2.47, O 2.55", "next_site_eV": 0.25, "neighbours_there_Å": "O 2.49, O 2.65", "guest_moves_Å": 5.4, "film's_largest_move_Å": 0.2, "lesser_sites_passed": 2}, {"top_eV": 0.38, "neighbours_at_the_top_Å": "O 2.41, O 2.45", "next_site_eV": 0.24, "neighbours_there_Å": "O 2.60", "guest_moves_Å": 2.3, "film's_largest_move_Å": 0.3, "lesser_sites_passed": 1}, {"top_eV": 0.9, "neighbours_at_the_top_Å": "O 2.48, O 2.54", "next_site_eV": 0.0, "neighbours_there_Å": "O 2.52, O 2.61", "guest_moves_Å": 4.9, "film's_largest_move_Å": 0.3}], "film's_bonds_changed_at_the_end": "none", "lasting_change_in_the_film_eV": 0.0}}, "cell 3": {"search": "176 pulls and 4 bands met 39 sites and 11 converged saddles, in 5,069 force calls, of which the last 3,727 gained little or nothing.", "barrier_eV": {"r²SCAN": 1.26, "r²SCAN+rVV10": 1.24, "PBEsol": 1.11, "HSE06": 1.34, "DD-PBE0": 1.34}, "r²SCAN": {"lowest_site": {"film's_bonds_changed": "none", "neighbours_Å": "O 2.49, O 2.56", "guest's_Bader_charge_e": 0.88, "cell's_moment_μB": 1.0, "guest's_Hirshfeld_moment_μB": 0.78, "highest_filled_level": {"over_the_film's_valence_edge_eV": 2.55, "share_on_the_guest": 0.74}, "lowest_empty_level": {"over_the_film's_valence_edge_eV": 4.1, "share_on_the_guest": 0.61}, "film's_strain_energy_eV": 0.41, "atoms_within_3.6_Å_of_the_guest_xyz": "O 2.08 -0.39 -1.31; O 1.89 1.72 -0.02; O -2.15 -1.84 -0.25; O -2.27 -0.53 1.92; O -0.77 1.54 2.67; F -0.79 -2.07 -2.35; Si 2.92 1.00 -1.09; O 0.18 3.33 1.03; Si -2.62 -1.99 1.31; Si -2.29 -2.08 -1.84"}, "highest_top": {"distance_from_the_lowest_site_Å": 7.7, "film's_bonds_changed_since_then": "none", "neighbours_Å": "F 2.36, O 2.42", "guest's_Bader_charge_e": 0.92, "cell's_moment_μB": 1.0, "guest's_Hirshfeld_moment_μB": 0.7, "highest_filled_level": {"over_the_film's_valence_edge_eV": 2.82, "share_on_the_guest": 0.64}, "lowest_empty_level": {"over_the_film's_valence_edge_eV": 4.1, "share_on_the_guest": 0.56}, "film's_strain_energy_eV": 0.88, "atoms_within_3.6_Å_of_the_guest_xyz": "F 0.13 -2.16 -0.94; O 1.23 1.66 -1.25; O 0.55 2.43 1.05; O 1.30 -0.25 2.77; F -3.21 -0.21 -0.21; Si 1.42 2.92 -0.21; O -1.18 -1.12 2.82; O 1.57 -0.35 -2.83; Si 1.20 1.23 -2.85; O -2.05 2.47 1.17; O -2.15 -1.67 -2.09; Si -1.23 -2.85 -1.48; Si -0.72 2.66 2.05; O 3.21 0.70 1.01; Si -0.14 -0.02 3.45; O -0.63 1.48 3.14"}, "hops": [{"top_eV": 0.32, "neighbours_at_the_top_Å": "F 2.55, O 2.60", "next_site_eV": 0.1, "neighbours_there_Å": "O 2.46, O 2.59", "guest_moves_Å": 4.9, "film's_largest_move_Å": 0.1, "lesser_sites_passed": 2}, {"top_eV": 0.37, "neighbours_at_the_top_Å": "O 2.56, O 2.60", "next_site_eV": 0.17, "neighbours_there_Å": "O 2.49", "guest_moves_Å": 4.2, "film's_largest_move_Å": 0.4, "lesser_sites_passed": 1}, {"top_eV": 1.26, "neighbours_at_the_top_Å": "F 2.36, O 2.42", "next_site_eV": 0.23, "neighbours_there_Å": "O 2.54, O 2.54", "guest_moves_Å": 8.5, "film's_largest_move_Å": 0.3, "lesser_sites_passed": 2}], "film's_bonds_changed_at_the_end": "none", "lasting_change_in_the_film_eV": 0.0}}}, "doubts": ["Some of these results are doubtful; see the notes after them."], "notes_on_the_results": {"doubts": ["In cell 3 a clearly lower chain also goes 10 Å, but was followed only as far as a shallow site, so the barrier may be too high."]}, "run_times": ["further relaxations at one charge, in r²SCAN at the searches' cutoff, in our DFT code, 3 runs (113 atoms): 1,399 to 2,695 s each on 16 vCPUs (AMD EPYC, Intel Xeon, Intel Xeon 6975P-C).", "a stretch of the search for hops, in r²SCAN at the searches' cutoff, in our DFT code, 6 runs (113 atoms): 7,272 to 10,142 s each on 16 vCPUs (AMD EPYC, Intel Xeon).", "a stretch of the search for hops, in r²SCAN at the searches' cutoff, in our DFT code, 3 runs (113 atoms): 545 to 1,071 s each on one H100.", "bands that could complete a lower chain, in r²SCAN at the searches' cutoff, in our DFT code (113 atoms): 56 s on one H100.", "single points in r²SCAN, with the search for lower states, in our DFT code, 6 runs (112 to 113 atoms): 106 to 1,078 s each on 8 vCPUs (AMD EPYC, Intel Xeon).", "single points in r²SCAN, then r²SCAN+rVV10, then PBEsol, with the search for lower states, in our DFT code, 6 runs (113 atoms): 183 to 485 s each on 8 vCPUs (Intel Xeon).", "single points in HSE06, then DD-PBE0, with the search for lower states, in our DFT code, 6 runs (113 atoms): 23 to 31 s each on one H100.", "relaxations of the film with the guest taken out, in r²SCAN at the searches' cutoff, in our DFT code, 3 runs (112 atoms): 362 to 413 s each on 4 vCPUs (Intel Xeon)."]}